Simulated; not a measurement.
{"formula": "K2SO4", "space_group": "Pnma", "property": "the optical frequencies, with the atoms that move in each", "method": {"name": "lattice dynamics at Γ, starting from the crystal as relaxed in revTPSS", "program": "VASP 6.6.1", "run_in": "revTPSS", "as_run": ["VASP calculated the vibrations at Γ from displacements in revTPSS, for the relaxed crystal."], "in_general": "The harmonic frequencies at the zone centre of the primitive cell are calculated in the ground state's own method and magnetic order, for a metal or an insulator. They leave out the longitudinal shift, anharmonicity and the rest of the zone, so they can't show that a crystal is stable. Against 15 or more crystals' measurements, r²SCAN's and HSE06's highest frequency was typically 2 or 3% off, more if soft. Our DFT code gives the force constants, or VASP the forces on displaced atoms, from which our own scripts take them. The scripts impose the crystal's symmetry and the acoustic sum rule, and find the modes."}, "notes": ["VASP calculated the vibrations at Γ from displacements in revTPSS, for the relaxed crystal."], "structure": {"cell": {"a": 7.556, "b": 5.818, "c": 10.19}, "sites": [["K", "4c", 0.0083, 0.25, 0.2003], ["K", "4c", 0.329, 0.25, 0.9133], ["S", "4c", 0.2687, 0.25, 0.5803], ["O", "4c", 0.2002, 0.25, 0.4422], ["O", "4c", 0.4653, 0.25, 0.5811], ["O", "8d", 0.201, 0.04, 0.6488]], "relaxed_in": "revTPSS", "starting_structure": "a measured one from the Crystallography Open Database"}, "values": {"lowest_optical_vibration_at_Γ_in_cm⁻¹": 26, "highest_vibration_at_Γ_without_the_longitudinal_shift_in_cm⁻¹": 1133}, "notes_on_the_results": {"notes": ["Optical vibrations at Γ in cm⁻¹, each with the element that has the largest share of its kinetic energy: 26 (67% O), 39 (57% O), 58 (56% O), 60 (43% K), 65 (83% O), 66 (46% O), 76 (61% K), 78 (50% O), 78 (80% O), 85 (52% O), 87 (75% K), 88 (60% K), 91 (49% O), 91 (87% O), 93 (61% O), 95 (72% K), 98 (52% K), 98 (52% K), 98 (89% K), 103 (57% K), 105 (59% O), 107 (64% O), 108 (62% K), 109 (70% K), 109 (65% K), 110 (49% O), 113 (67% O), 117 (68% K), 118 (58% K), 119 (58% K), 121 (66% K), 123 (52% O), 123 (70% O), 126 (47% O), 129 (58% O), 131 (59% K), 138 (67% K), 141 (49% K), 141 (60% K), 142 (73% K), 146 (67% K), 157 (69% K), 159 (50% K), 168 (88% K), 170 (90% K), 420 (100% O), 422 (100% O), 422 (100% O), 423 (100% O), 425 (100% O), 428 (100% O), 428 (100% O), 429 (100% O), 578 (77% O), 581 (78% O), 582 (77% O), 582 (77% O), 583 (79% O), 584 (77% O), 585 (78% O), 586 (78% O), 588 (80% O), 589 (78% O), 592 (79% O), 598 (81% O), 943 (100% O), 943 (100% O), 944 (100% O), 944 (100% O), 1053 (55% O), 1064 (55% O), 1066 (55% O), 1067 (55% O), 1069 (55% O), 1071 (55% O), 1072 (55% O), 1092 (56% O), 1112 (55% O), 1114 (54% O), 1124 (55% O), 1133 (54% O). In a polar crystal these are the transverse frequencies.", "Each element's frequency in cm⁻¹, if one of its atoms moved in every primitive cell, all in step, with the other atoms held, as a root mean square over sites and directions: K 116, S 782 and O 581. The root mean square of all the frequencies at Γ, with the three acoustic ones as zero, is 533 cm⁻¹."]}, "run_times": {"this_calculation": ["VASP, revTPSS forces in one displaced cell for Γ phonons, 26 runs (28 atoms, 24 k-points): 3.1 to 10 min each on 16 vCPUs, summing to 2.1 h."]}}